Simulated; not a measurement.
{"material": "a (111) superlattice of perovskite CaTiO₃ and CaZrO₃, with 3 and 1 planes of cations in turn, stress-free", "wanted": "its permittivity, soft modes and gap, as a capacitor's dielectric", "series": ["a (111) superlattice of perovskite CaTiO₃ and CaZrO₃, stress-free: the number of planes of each changes", "a (111) superlattice of perovskite CaTiO₃ and another oxide, with 3 and 1 planes of cations in turn, stress-free: that oxide changes"], "method": "Plane-wave PAW DFT in VASP 6.6.1 (a patched build, r10), at 0 K and without spin, in a neutral periodic cell, Ca₈Ti₆Zr₂O₂₄. It has a cutoff of 600 eV, mostly the GW potentials, a correction for Pulay stress, and 8 k-points, moved a quarter of a step off Γ. The learned potential PET-MAD searched for distortions from 34 shaken starts, and PBEsol relaxed its lowest 3 minima and went on from the lowest. Each functional relaxed the atoms and the lattice itself, and went on downhill wherever a vibration at Γ was unstable, alone or with a strain, whose stiffness was taken from the learned potential. So only distortions with this cell's period were tried. Force constants are by central differences: along all 117 directions in PBEsol, and along the soft and polar ones (18 in r²SCAN+rVV10 and 18 in the LDA) in the others, with PBEsol's between the rest. Optical permittivities and Born charges are by perturbation theory, which VASP doesn't have for meta-GGAs. So each permittivity that is labelled r²SCAN+rVV10 has that functional's structure and forces, but PBEsol's optical part and Born charges on that structure. For fields of 1 MV/cm, the atoms are relaxed at fixed strain under the field's forces on their zero-field Born charges, with the symmetry that the field leaves. Gaps are on a finer mesh through Γ. A hybrid's is for the r²SCAN+rVV10 structure, as PBEsol's gap there plus the hybrid's change from it on a coarse mesh. The dielectric-dependent hybrid is PBE0 with its share of exact exchange set to 1 over PBEsol's mean optical permittivity there.", "definitions": "Permittivities are relative and at fixed strain, for one domain with classical ions at 0 K, and have no part from moving walls, hopping defects or carriers. a, b and c are the conventional axes of the ideal perovskite structure, as this cell deforms them. Where it shears them, values along a, b and c are along the three perpendicular directions that lie nearest to them. A mean is a third of the trace. A numerical range is for every force constant being 0.1 eV/Å² stiffer or softer, and a permittivity is given as over a value where a direction that carries a dipole is too flat to resolve. The permittivity between two fields is the change in electric displacement over the change in field, each applied to the relaxed cell. An axis's soft mode is the lowest transverse vibration that gives at least a tenth of the ions' permittivity along it, or else the one that gives most. Where several give about a tenth, a slight change in the forces can change which that is. A negative frequency is an imaginary one. A polar distortion is one that allows a polarisation which the ions on their ideal sites wouldn't, and may be only a dopant's off-centring. Shifts are from the nearest ideal sites, less the anions' mean shift. Their polarisation has no part from the electrons, and includes that of the atoms that move around a dopant or vacancy, which isn't ferroelectricity. Space groups hold within 0.012 Å, and coordinations are Hoppe's effective ones. A cell's framework is the bonds of the cations on Ti's sites, up to 1.3 times each one's mean length. The cell counts as its phase while it keeps most of the ideal framework's bonds, gains few others, and keeps roughly its shape, so it may be tilted, distorted, or rebuilt around a dopant.", "known_errors": ["Against measurements, where the first method is judged by marks that were set beforehand. In these checks alone, a cell with any polar distortion counts as having a 1/ε of 0, since none of the measured crystals is ferroelectric.", "1/ε of titanates and KTaO₃ at room temperature, in r²SCAN+rVV10, PBEsol and the LDA: 5 values are off by a mean 46%, 61% and 32%, or with signs −43%, −61% and −12% (mark 20%). That misses. Scored again afterwards, with each polar cell's own permittivity: 5 values are off by a mean 36%, 42% and 32%, or with signs −33%, −41% and −12%.", "1/ε of rutile, titanates and BaZrO₃ under 50 K, in r²SCAN+rVV10, PBEsol and the LDA: 6 values are off by a mean 32%, 49% and 31%, or with signs −27%, −49% and −2.7% (mark 20%). That misses.", "1/ε between undoped oxides or their axes, in r²SCAN+rVV10, PBEsol and the LDA: 20 changes are off by 23%, 24% and 26% of their mean size (mark 50%); the sign is right in 20, 20 and 20 of 20 (mark 80%). That passes. Scored again afterwards, with each polar cell's own permittivity: 20 changes are off by 24%, 26% and 26% of their mean size; the sign is right in 20, 19 and 20 of 20.", "Whether a crystal, alloy or strained film is ferroelectric when cold, in r²SCAN+rVV10, PBEsol and the LDA: it's right in 17, 15 and 17 of 19 (mark 80%). That passes.", "SrTiO₃'s permittivity between ±1 MV/cm at room temperature, from a fit that is probably extrapolated, and which of two directions in rutile a field lowers more, in r²SCAN+rVV10, PBEsol and the LDA: 1 value is off by 39%, 54% and 17%, or with signs 39%, 54% and 17% (mark 30%); the sign is right in 1, 1 and 1 of 1 (mark 100%). That misses.", "Undoped oxides' soft modes at room temperature, in r²SCAN+rVV10, PBEsol and the LDA: 11 values are off by a mean 17%, 27% and 15%, or with signs −14%, −27% and −9% (mark 15%). That misses.", "Undoped oxides' lattice constants at room temperature, in r²SCAN+rVV10, PBEsol and the LDA: 12 values are off by a mean 0.2%, 0.3% and 1.2%, or with signs −0.2%, −0.3% and −1.2% (mark 0.5%). That passes.", "Undoped oxides' optical permittivity, which for the first method is PBEsol's on its structure, in r²SCAN+rVV10, PBEsol and the LDA: 7 values are off by a mean 15%, 16% and 15%, or with signs 15%, 16% and 15% (mark 10%). That misses.", "Undoped oxides' gaps, mostly optical ones, in HSE06, the dielectric-dependent hybrid, r²SCAN+rVV10, PBEsol and the LDA: 18 values are off by a mean 8%, 6%, 29%, 42% and 40%, or with signs −2.6%, 3.0%, −29%, −42% and −40% (mark 10%); 11 changes are off by 38%, 20%, 38%, 48% and 43% of their mean size (mark 50%); the sign is right in 10, 11, 10, 9 and 10 of 11 (mark 80%). That passes.", "No superlattice has a check against measurements.", "Undoped CaTiO₃'s permittivity in r²SCAN+rVV10 is about 290 to 590 along its axes, against a measured 170 at room temperature (quoted by Železný and others).", "A ferroelectric cell's permittivity is that of one frozen domain. So a dopant or strain that makes it more polar can lower it here, and yet raise it at room temperature, by bringing the Curie point nearer. No such permittivity has a check against measurements.", "A finer k-mesh moved a soft mode's force constant by up to 0.1 eV/Å² in rutile, anatase and SrTiO₃, which is about 3% of a permittivity of 100, and 30% of one of 1,000. Equivalent axes can differ by as much. Four cases were repeated whole on finer meshes, which moved their gaps by under 1%.", "In the first 63 repeats in Quantum ESPRESSO, with other potentials, PBEsol's 1/ε differed by a median 3%. Soft crystals differed more: KTaO₃'s permittivity was about 330 here and 2,500 there, and BaO's 109 and 75.", "The learned potential slightly favours polar forms. Of the first 135 cells that were searched again from another seed, two ended lower, by 1 and 4 meV per formula unit. "], "static_permittivity_normal_to_the_layers": {"r²SCAN+rVV10": 111, "PBEsol": 135, "LDA": 87.6}, "static_permittivity_along_a_b_c": {"r²SCAN+rVV10": [141, 141, 125], "PBEsol": [173, 173, 153], "LDA": [96.5, 96.5, 95.0]}, "mean_static_permittivity": {"r²SCAN+rVV10": 136, "PBEsol": 167, "LDA": 96.0}, "principal_static_permittivities": {"r²SCAN+rVV10": [111, 137, 159], "PBEsol": [133, 177, 191], "LDA": [87.4, 100, 100]}, "optical_permittivity_along_a_b_c": {"PBEsol on the r²SCAN+rVV10 structure": [5.82, 5.82, 5.8], "PBEsol": [5.82, 5.82, 5.8], "LDA": [5.83, 5.83, 5.81]}, "normal to the layers": {"static_permittivity's_numerical_range": {"r²SCAN+rVV10": [105, 119], "PBEsol": [126, 146], "LDA": [83.6, 92.3]}, "permittivity_between_fields_of_±1_MV_per_cm": {"r²SCAN+rVV10": 105, "PBEsol": 123, "LDA": 84.4}, "polarisation_gained_in_each_field_uC_per_cm2": {"r²SCAN+rVV10": [9.25, 9.25], "PBEsol": [10.83, 10.83], "LDA": [7.39, 7.39]}, "energy_stored_in_each_field_J_per_cm3": {"r²SCAN+rVV10": [4.49, 4.49], "PBEsol": [5.12, 5.12], "LDA": [3.6, 3.6]}}, "soft_mode_along_a_b_c_per_cm": {"r²SCAN+rVV10": [94, 94, 103], "PBEsol": [86, 86, 95], "LDA": [130, 130, 109]}, "its_share_of_the_ions'_permittivity": {"r²SCAN+rVV10": [0.12, 0.12, 0.24], "PBEsol": [0.15, 0.15, 0.21], "LDA": [0.25, 0.25, 0.18]}, "the_cell's_lowest_and_highest_optical_vibration_per_cm": {"PBEsol": [86, 796]}, "gap_eV": {"r²SCAN+rVV10": 3.05, "PBEsol": 2.65, "LDA": 2.66, "HSE06": 4.22, "dielectric-dependent hybrid": 4.22}, "dielectric-dependent_hybrid's_share_of_exact_exchange": 0.172, "space_group": {"r²SCAN+rVV10": "P2_1/c", "PBEsol": "P2_1/c", "LDA": "P2_1/c"}, "a_b_c_A": {"r²SCAN+rVV10": [3.863, 3.863, 3.851], "PBEsol": [3.858, 3.858, 3.843], "LDA": [3.822, 3.822, 3.805]}, "angles_deg": {"r²SCAN+rVV10": [89.8, 89.8, 91.2], "PBEsol": [89.8, 89.8, 91.3], "LDA": [89.8, 89.8, 91.5]}, "volume_per_formula_unit_A3": {"r²SCAN+rVV10": 57.46, "PBEsol": 57.19, "LDA": 55.57}, "mean_polar_shift_of_Ti_along_a_b_c_A": {"r²SCAN+rVV10": [0.0, 0.0, 0.0], "PBEsol": [0.0, 0.0, 0.0], "LDA": [0.0, 0.0, 0.0]}, "mean_angle_at_the_anions_that_join_octahedra_deg": {"r²SCAN+rVV10": 151.6, "PBEsol": 151.2, "LDA": 150.4}, "what_explains_them_in_r²SCAN+rVV10": {"by_element": {"Ca": {"mean_bond_A": 2.453, "shortest_bond_A": 2.31, "coordination": 7.2, "largest_shift_A": 0.29, "mean_PBEsol_born_charge_along_a_b_c_e": [2.44, 2.44, 2.4]}, "Ti": {"mean_bond_A": 1.962, "shortest_bond_A": 1.933, "coordination": 6.0, "largest_shift_A": 0.03, "mean_PBEsol_born_charge_along_a_b_c_e": [6.67, 6.67, 6.75]}, "Zr": {"mean_bond_A": 2.074, "shortest_bond_A": 2.071, "coordination": 6.0, "largest_shift_A": 0.0, "mean_PBEsol_born_charge_along_a_b_c_e": [6.46, 6.46, 6.43]}, "O": {"largest_shift_A": 0.57, "mean_PBEsol_born_charge_along_a_b_c_e": [-3.02, -3.02, -3.02]}}, "framework's_bonds": {"ideal": 48, "lost": 0, "new": 0}, "valence_edge": {"over_the_mean_potential_at_the_oxygen_cores_eV": 121.77, "elements'_shares": {"O": 0.94}}, "conduction_edge": {"over_the_mean_potential_at_the_oxygen_cores_eV": 124.83, "elements'_shares": {"Ti": 0.88, "O": 0.06, "Zr": 0.05}}}, "changes": {"from": "perovskite CaTiO₃, stress-free", "1000 over the mean static permittivity": {"r²SCAN+rVV10": 5.4, "PBEsol": 5.8, "LDA": 5.2, "methods_agree_on_the_sign": "yes", "note": "In PBEsol this change is only an estimate, since a direction in the cell that it's compared with is too flat to resolve. With a force constant of 0.02 eV/Å² there, 1000 over that cell's permittivity is 0.2, but it could be from 0 to 0.9."}, "the gap, in eV": {"r²SCAN+rVV10": 0.21, "PBEsol": 0.22, "LDA": 0.24, "HSE06": 0.25, "dielectric-dependent hybrid": 0.36, "methods_agree_on_the_sign": "yes"}}, "r²SCAN+rVV10_structure": {"cell_A": [[3.904, -3.904, 0.0], [3.837, 3.837, 7.715], [-3.809, -3.809, 7.687]], "fractional_positions": {"Ca": "0.5459 0.0163 0.4934; 0.4531 0.2538 0.7539; 0.9541 0.0163 0.9934; 0.0469 0.2538 0.2539; 0.9531 0.4962 0.4961; 0.0459 0.7337 0.7566; 0.5469 0.4962 0.9961; 0.4541 0.7337 0.2566", "Ti": "0.9989 0.1272 0.6265; 0.0000 0.3750 0.8750; 0.5011 0.1272 0.1265; 0.5000 0.3750 0.3750; 0.4989 0.6228 0.6235; 0.0011 0.6228 0.1235", "Zr": "0.5000 0.8750 0.8750; 0.0000 0.8750 0.3750", "O": "0.9719 0.9587 0.5529; 0.1972 0.0075 0.7940; 0.0219 0.2912 0.7123; 0.7084 0.0561 0.7472; 0.5281 0.9587 0.0529; 0.3028 0.0075 0.2940; 0.7916 0.0561 0.2472; 0.4781 0.2912 0.2123; 0.2876 0.2114 0.5003; 0.7904 0.2514 0.4582; 0.5219 0.4588 0.5377; 0.2904 0.4986 0.7918; 0.7876 0.5386 0.7497; 0.4719 0.7913 0.6971; 0.2124 0.2114 0.0003; 0.9781 0.4588 0.0377; 0.2096 0.4986 0.2918; 0.0281 0.7913 0.1971; 0.2084 0.6939 0.5028; 0.7096 0.2514 0.9582; 0.7124 0.5386 0.2497; 0.6972 0.7425 0.4560; 0.2916 0.6939 0.0028; 0.8028 0.7425 0.9560"}}, "run_times": ["a search with the learned potential PET-MAD, 3 runs (20 to 40 atoms): 64 to 116 s each on 16 vCPUs (AMD EPYC, Intel Xeon).", "PBEsol relaxation in VASP, 4 runs (40 atoms): 231 to 443 s each on 32 vCPUs (AMD EPYC).", "PBEsol forces on displaced atoms in VASP, 4 runs (40 atoms): 1,333 to 1,666 s each on 32 vCPUs (AMD EPYC).", "r²SCAN+rVV10 relaxation in VASP (40 atoms): 1,503 s on 32 vCPUs (AMD EPYC).", "PBEsol permittivity and Born charges by perturbation theory in VASP, 2 runs (40 atoms): 1,799 to 2,014 s each on 32 vCPUs (AMD EPYC).", "r²SCAN+rVV10 forces on displaced atoms in VASP, 4 runs (40 atoms): 759 to 1,205 s each on 32 vCPUs (AMD EPYC, Intel Xeon).", "r²SCAN+rVV10 relaxation under constant forces in VASP (40 atoms): 1,835 s on 32 vCPUs (AMD EPYC).", "r²SCAN+rVV10 levels on a fine mesh in VASP (40 atoms): 832 s on 32 vCPUs (AMD EPYC).", "PBEsol relaxation under constant forces in VASP (40 atoms): 428 s on 32 vCPUs (AMD EPYC).", "PBEsol levels on a fine mesh in VASP, 2 runs (40 atoms): 497 to 728 s each on 32 vCPUs (AMD EPYC).", "LDA relaxation in VASP (40 atoms): 231 s on 32 vCPUs (Intel Xeon).", "LDA forces on displaced atoms in VASP, 2 runs (40 atoms): 609 to 1,084 s each on 32 vCPUs (AMD EPYC, Intel Xeon).", "LDA permittivity and Born charges by perturbation theory in VASP (40 atoms): 1,257 s on 32 vCPUs (AMD EPYC).", "LDA relaxation under constant forces in VASP (40 atoms): 301 s on 32 vCPUs (AMD EPYC).", "LDA levels on a fine mesh in VASP (40 atoms): 471 s on 32 vCPUs (AMD EPYC).", "HSE06 single point in VASP, 3 runs (20 to 40 atoms): 455 to 1,346 s each on 32 vCPUs (AMD EPYC).", "dielectric-dependent hybrid single point in VASP (40 atoms): 817 s on 32 vCPUs (Intel Xeon).", "PBEsol relaxation in VASP, 4 runs (20 atoms): 86 to 145 s each on 16 vCPUs (AMD EPYC, Intel Xeon).", "PBEsol forces on displaced atoms in VASP, 4 runs (20 atoms): 560 to 636 s each on 16 vCPUs (AMD EPYC).", "r²SCAN+rVV10 relaxation in VASP, 2 runs (20 atoms): 630 to 686 s each on 16 vCPUs (AMD EPYC).", "PBEsol permittivity and Born charges by perturbation theory in VASP, 2 runs (20 atoms): 764 to 872 s each on 16 vCPUs (AMD EPYC).", "r²SCAN+rVV10 forces on displaced atoms in VASP, 5 runs (20 atoms): 498 to 1,066 s each on 16 vCPUs (AMD EPYC, Intel Xeon).", "LDA relaxation in VASP, 2 runs (20 atoms): 141 to 154 s each on 16 vCPUs (AMD EPYC).", "LDA forces on displaced atoms in VASP, 3 runs (20 atoms): 151 to 623 s each on 16 vCPUs (AMD EPYC).", "PBEsol levels on a fine mesh in VASP, 2 runs (20 atoms): 107 to 126 s each on 16 vCPUs (AMD EPYC, Intel Xeon)."]}